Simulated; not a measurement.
{"material": "amorphous SiO₂/largely crystalline HfO₂ with an oxide layer of 75% Ba and 25% Ag", "family": "dipole layers between amorphous silica and largely crystalline hafnia", "design": {"dopant": "Ba", "codopant": "Ag", "share": 25}, "added_cations_1e14_per_cm2": {"Ag": 1.81, "Ba": 5.44}, "method": "Learned potentials made this structure. NEP89 quenched the two films, and PET-MAD relaxed them, and then, with every mass set to 25 u, melted the middle of the stack at 5000 K, held it at 3200 K for 4.5 ps, cooled it to 1400 K in 9 ps and then to 100 K, and relaxed it. r²SCAN at 500 eV (PAW, Γ point, dipole correction) then relaxed it for up to 12 steps, towards 0.12 eV/Å. Atoms tagged 0 stayed where the potentials put them, and those tagged 2 moved as one body. The undoped stacks' and crystalline oxides' values were calculated beforehand in the DFT code, with the same PAW files. A threshold shift is the vacuum step of a blank, which is the same stack with a layer of HfO₂, less this stack's.", "check_against_measurements": "This method missed its check: for six elements, differences between mean shifts were 0.32 V off, where 0.25 was allowed and predicting no change gives 0.44. That supports a large change's direction, and not its size. The other quantities are unchecked. No measured shift was compared for Ag. No measured shift was compared for Ba.", "limits": "There is no silicon channel, gate metal or fixed charge, and the layer was put at the interface by hand. The potentials have no explicit long-range electrostatics. PET-MAD's energies favour large dipoles more than r²SCAN's do, so it probably exaggerates differences between layers. The slab's free faces can set its gap. The melt's height is fixed by an assumed volume for each oxide, which the added thickness mostly repeats.", "note": "This is one small glass. Its step scatters from glass to glass by 0.6 to 1.2 V, depending on the layer, so only the mean of many is a prediction. A state's shares are as the DFT code divides it among the atoms, and another division would give other shares.", "zero_of_the_shifts": "The blank only adds HfO₂ to HfO₂, which should shift nothing, yet its vacuum step lies 0.26 ± 0.05 V from that of the stack with no layer, for an unknown cause. So the zero of these shifts is unsure by about that much, and those from the blank were mostly more negative than the measured ones.", "threshold_shift_of_all_cells_V": {"mean": -1.365, "standard_error": 0.095, "cells": 126, "mean_from_the_stack_with_no_layer": -1.102}, "r2SCAN": {"vacuum_step_hafnia_less_silica_eV": 1.63, "slab_gap_eV": 2.412, "highest_filled_state_shares": {"O": 0.51, "Si": 0.0, "Hf": 0.03, "Ba": 0.01, "Ag": 0.45}, "lowest_empty_state_shares": {"O": 0.69, "Si": 0.24, "Hf": 0.0, "Ba": 0.04, "Ag": 0.02}, "threshold_shift_V": -2.982, "largest_force_left_eV_per_angstrom": 0.11, "dopants": {"Ag": {"effective_coordination_number": 2.27, "oxygen_bond_angstrom": 2.195, "share_of_its_oxygens_on_Si": 0.25, "share_of_its_oxygens_on_Hf": 0.75}, "Ba": {"effective_coordination_number": 4.05, "oxygen_bond_angstrom": 2.585, "share_of_its_oxygens_on_Si": 0.43, "share_of_its_oxygens_on_Hf": 0.62}}, "Si_O_Si_bridges": 45, "oxygens_on_one_Si": 6, "O_O_bonds": 0}, "structure_from_the_learned_potentials": {"cell_angstrom": [10.5, 10.5, 29.0], "elements": "O O O O Si O O Si O Si O Si O O O O O Si Si O O Si Si Si O Si O O O Si O O O Si Si O O O Si O Si O O Si O Si O O Si O O O O O Si O O O O O O Si O Si Si O O O Si O O Si O O Hf O O O O O Hf O Hf Hf O O O Hf Hf O Hf Hf O O Hf Hf O O O O O O O O O Hf O O Hf Hf O O O O O O O Hf O O O Hf Hf Hf O Hf Hf O O O Hf O O O Hf O O O Hf O Hf O Hf O O Ba O O O Ba O Ba O Ba Ag Ag Ba O Ba", "tags": "111010101100111010101010011111110101000001110000000000011001110011110001112212122212112122222111111122121221212212112121112111222212211221112122111111111111111", "positions_angstrom": [[5.063, 6.815, 9.971], [7.912, 8.012, 9.813], [9.729, 2.11, 11.996], [5.884, 2.443, 5.411], [0.683, 1.581, 11.386], [0.564, 1.267, 5.326], [6.93, 2.366, 11.715], [8.22, 1.629, 8.211], [8.846, 5.794, 8.903], [1.889, 5.4, 10.047], [4.979, 0.571, 7.176], [3.121, 4.092, 7.594], [7.375, 7.37, 12.414], [0.673, 9.085, 9.861], [1.522, 8.064, 12.227], [8.508, 2.124, 5.171], [9.459, 8.951, 11.854], [9.2, 8.319, 5.788], [1.654, 8.233, 8.907], [8.0, 7.351, 5.182], [5.752, 0.82, 9.851], [5.835, 0.018, 8.429], [8.479, 7.738, 11.369], [1.862, 1.843, 8.688], [3.276, 1.653, 5.542], [4.515, 7.829, 8.905], [8.479, 1.976, 9.719], [3.111, 4.814, 9.073], [0.49, 4.516, 10.072], [2.226, 6.695, 12.885], [8.503, 4.232, 10.952], [1.384, 6.691, 9.255], [7.012, 6.582, 7.459], [9.563, 5.277, 10.259], [3.934, 6.487, 6.081], [3.17, 8.636, 9.384], [9.583, 1.3, 7.408], [5.411, 6.386, 5.386], [4.66, 1.943, 6.361], [0.157, 7.94, 5.139], [6.974, 6.236, 5.858], [0.897, 0.106, 11.974], [3.16, 1.96, 9.686], [8.43, 2.633, 11.171], [1.915, 0.639, 7.596], [9.534, 1.0, 5.804], [1.792, 3.168, 7.726], [2.84, 7.321, 5.221], [8.152, 7.243, 8.419], [7.395, 0.229, 8.023], [2.162, 9.77, 5.336], [4.149, 7.168, 7.522], [7.429, 4.682, 5.54], [3.195, 5.057, 6.306], [1.643, 8.293, 5.718], [4.401, 1.176, 11.943], [3.278, 0.097, 15.545], [9.048, 9.944, 5.537], [7.467, 2.858, 7.453], [9.624, 6.528, 11.262], [4.243, 3.699, 11.491], [5.98, 0.991, 11.505], [4.41, 3.12, 7.45], [1.981, 0.748, 5.951], [3.445, 2.34, 11.29], [0.651, 1.639, 9.758], [5.617, 8.966, 8.618], [1.943, 2.419, 11.951], [7.337, 3.072, 5.845], [9.196, 7.953, 7.391], [1.437, 8.235, 7.315], [0.54, 9.102, 11.502], [3.722, 6.974, 13.343], [7.214, 1.306, 16.232], [2.187, 0.536, 23.433], [0.434, 6.934, 23.857], [6.195, 1.152, 19.185], [2.19, 9.782, 21.849], [8.905, 0.838, 18.666], [5.688, 9.79, 21.845], [9.186, 0.537, 23.431], [5.687, 7.263, 22.046], [9.311, 9.733, 19.716], [5.687, 0.54, 23.43], [3.925, 3.693, 20.102], [6.042, 3.639, 17.837], [5.687, 2.013, 22.04], [7.419, 2.1, 17.964], [7.438, 8.376, 22.329], [7.438, 4.494, 23.802], [5.686, 5.789, 23.434], [0.438, 3.122, 22.331], [3.938, 4.493, 23.806], [0.404, 3.2, 20.197], [7.309, 7.479, 18.227], [0.286, 1.875, 18.376], [7.136, 7.058, 16.293], [2.404, 5.9, 18.174], [9.212, 8.51, 18.109], [3.637, 0.262, 18.915], [0.437, 4.492, 23.802], [9.188, 7.258, 22.036], [5.922, 8.973, 17.956], [7.44, 6.936, 23.856], [7.451, 8.818, 20.134], [7.438, 3.126, 22.328], [2.187, 7.255, 22.043], [0.36, 6.392, 16.599], [3.936, 8.374, 22.333], [9.297, 4.473, 19.709], [7.437, 9.744, 23.804], [0.436, 9.742, 23.8], [7.493, 3.538, 20.185], [2.187, 2.005, 22.042], [8.815, 6.099, 18.706], [3.908, 8.58, 20.276], [3.935, 6.935, 23.861], [5.744, 4.43, 19.634], [9.188, 2.008, 22.042], [0.388, 8.422, 20.232], [1.868, 3.125, 18.09], [2.098, 4.453, 19.54], [3.936, 3.126, 22.331], [2.319, 6.092, 16.087], [1.359, 6.077, 14.092], [2.241, 9.62, 19.681], [2.186, 5.786, 23.435], [5.686, 4.541, 21.848], [3.936, 1.685, 23.857], [3.938, 9.743, 23.806], [1.695, 9.607, 16.113], [7.436, 1.687, 23.855], [9.184, 9.786, 21.846], [0.684, 0.871, 16.71], [5.428, 9.905, 19.607], [9.188, 4.535, 21.845], [0.437, 1.683, 23.86], [3.704, 4.655, 15.663], [0.266, 7.101, 18.452], [2.947, 7.897, 15.921], [9.187, 5.788, 23.429], [0.669, 0.445, 19.734], [0.438, 8.371, 22.328], [2.189, 4.534, 21.85], [9.259, 3.273, 18.044], [9.356, 7.067, 14.69], [6.657, 10.341, 12.312], [0.483, 5.686, 19.881], [0.177, 9.234, 14.921], [9.258, 0.768, 14.834], [1.539, 8.758, 17.996], [5.056, 8.413, 11.961], [6.027, 6.264, 19.181], [5.876, 4.506, 9.819], [4.058, 4.344, 13.582], [5.567, 5.611, 16.15], [5.227, 9.039, 15.575], [2.302, 5.694, 11.547], [3.94, 2.154, 16.928]]}, "structure_after_r2SCAN": {"cell_angstrom": [10.5, 10.5, 29.0], "elements": "O O O O Si O O Si O Si O Si O O O O O Si Si O O Si Si Si O Si O O O Si O O O Si Si O O O Si O Si O O Si O Si O O Si O O O O O Si O O O O O O Si O Si Si O O O Si O O Si O O Hf O O O O O Hf O Hf Hf O O O Hf Hf O Hf Hf O O Hf Hf O O O O O O O O O Hf O O Hf Hf O O O O O O O Hf O O O Hf Hf Hf O Hf Hf O O O Hf O O O Hf O O O Hf O Hf O Hf O O Ba O O O Ba O Ba O Ba Ag Ag Ba O Ba", "tags": "111010101100111010101010011111110101000001110000000000011001110011110001112212122212112122222111111122121221212212112121112111222212211221112122111111111111111", "positions_angstrom": [[4.967, 6.878, 10.008], [7.85, 8.035, 9.765], [9.712, 2.124, 11.979], [5.884, 2.443, 5.411], [0.657, 1.582, 11.386], [0.564, 1.267, 5.326], [6.92, 2.34, 11.72], [8.22, 1.629, 8.211], [8.835, 5.797, 8.898], [1.867, 5.415, 10.046], [4.979, 0.571, 7.176], [3.121, 4.092, 7.594], [7.223, 7.31, 12.273], [0.581, 9.09, 9.814], [1.379, 8.056, 12.158], [8.508, 2.124, 5.171], [9.316, 9.019, 11.749], [9.2, 8.319, 5.788], [1.611, 8.253, 8.912], [8.0, 7.351, 5.182], [5.744, 0.824, 9.843], [5.835, 0.018, 8.429], [8.385, 7.76, 11.324], [1.862, 1.843, 8.688], [3.276, 1.653, 5.542], [4.464, 7.869, 8.904], [8.466, 1.994, 9.711], [3.091, 4.818, 9.069], [0.458, 4.544, 10.063], [1.991, 6.687, 12.901], [8.478, 4.242, 10.965], [1.382, 6.704, 9.237], [7.012, 6.582, 7.459], [9.535, 5.294, 10.272], [3.934, 6.487, 6.081], [3.124, 8.695, 9.354], [9.583, 1.3, 7.408], [5.411, 6.386, 5.386], [4.66, 1.943, 6.361], [0.157, 7.94, 5.139], [6.974, 6.236, 5.858], [0.851, 0.094, 11.924], [3.161, 1.952, 9.676], [8.414, 2.638, 11.169], [1.915, 0.639, 7.596], [9.534, 1.0, 5.804], [1.792, 3.168, 7.726], [2.84, 7.321, 5.221], [8.152, 7.243, 8.419], [7.395, 0.229, 8.023], [2.162, 9.77, 5.336], [4.149, 7.168, 7.522], [7.429, 4.682, 5.54], [3.195, 5.057, 6.306], [1.643, 8.293, 5.718], [4.378, 1.165, 11.928], [2.446, -0.016, 15.346], [9.048, 9.944, 5.537], [7.467, 2.858, 7.453], [9.549, 6.569, 11.24], [4.212, 3.697, 11.492], [5.956, 0.974, 11.498], [4.41, 3.12, 7.45], [1.981, 0.748, 5.951], [3.426, 2.336, 11.285], [0.645, 1.654, 9.748], [5.589, 8.972, 8.588], [1.928, 2.412, 11.933], [7.337, 3.072, 5.845], [9.196, 7.953, 7.391], [1.437, 8.235, 7.315], [0.412, 9.114, 11.464], [3.469, 7.016, 13.413], [6.344, 1.086, 16.048], [1.339, 0.352, 23.24], [-0.414, 6.75, 23.664], [5.342, 0.954, 18.972], [1.342, 9.598, 21.656], [8.063, 0.67, 18.464], [4.84, 9.606, 21.652], [8.338, 0.353, 23.238], [4.839, 7.078, 21.853], [8.486, 9.583, 19.535], [4.839, 0.355, 23.237], [3.089, 3.459, 19.907], [5.206, 3.459, 17.649], [4.839, 1.828, 21.847], [6.568, 1.915, 17.775], [6.59, 8.192, 22.136], [6.59, 4.31, 23.609], [4.839, 5.605, 23.241], [-0.409, 2.938, 22.138], [3.09, 4.309, 23.613], [-0.462, 3.015, 19.994], [6.507, 7.327, 18.075], [-0.569, 1.72, 18.184], [6.432, 6.991, 16.094], [1.776, 5.728, 18.114], [8.402, 8.359, 17.918], [2.796, 0.076, 18.713], [-0.411, 4.308, 23.609], [8.34, 7.074, 21.843], [5.062, 8.747, 17.814], [6.592, 6.752, 23.663], [6.622, 8.633, 19.928], [6.59, 2.942, 22.135], [1.339, 7.071, 21.85], [-0.296, 6.13, 16.482], [3.088, 8.19, 22.14], [8.451, 4.298, 19.514], [6.59, 9.56, 23.611], [-0.412, 9.557, 23.607], [6.651, 3.344, 19.978], [1.339, 1.821, 21.848], [8.02, 5.931, 18.48], [3.06, 8.396, 20.08], [3.087, 6.751, 23.668], [4.9, 4.24, 19.456], [8.34, 1.824, 21.849], [-0.453, 8.245, 20.038], [0.988, 3.0, 17.874], [1.276, 4.266, 19.384], [3.089, 2.941, 22.138], [1.686, 5.946, 16.078], [0.99, 6.01, 13.936], [1.405, 9.448, 19.5], [1.339, 5.601, 23.242], [4.839, 4.356, 21.654], [3.088, 1.501, 23.664], [3.09, 9.559, 23.613], [0.913, 9.451, 15.953], [6.588, 1.502, 23.662], [8.337, 9.601, 21.653], [-0.152, 0.679, 16.531], [4.584, 9.714, 19.45], [8.34, 4.351, 21.652], [-0.411, 1.499, 23.667], [3.031, 4.505, 15.586], [-0.577, 6.947, 18.302], [2.222, 7.775, 15.838], [8.339, 5.604, 23.236], [-0.174, 0.273, 19.523], [-0.41, 8.187, 22.135], [1.341, 4.35, 21.657], [8.399, 3.107, 17.832], [8.677, 6.786, 14.674], [6.613, 10.302, 12.293], [-0.344, 5.5, 19.673], [-0.56, 8.995, 14.74], [8.401, 0.476, 14.718], [0.709, 8.579, 17.817], [4.881, 8.392, 12.044], [5.262, 6.055, 18.982], [5.855, 4.609, 9.941], [3.764, 4.325, 13.602], [4.934, 5.462, 16.026], [4.436, 8.97, 15.492], [2.268, 5.712, 11.541], [3.083, 2.01, 16.806]]}, "run_times": ["melt and quench of 2 cells with the learned potential PET-MAD, 64 runs (159 atoms): 2,078 to 5,082 s each on 4 vCPUs (AMD EPYC, Intel Xeon).", "r²SCAN relaxation, 126 runs (159 atoms): 127 to 819 s each on 16 vCPUs (AMD EPYC, Intel Xeon).", "HSE06 single point, 4 runs (159 atoms): 568 to 1,014 s each on 16 vCPUs (AMD EPYC, Intel Xeon)."]}